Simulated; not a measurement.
{"formula": "LiTa3O8", "space_group": "C2/c", "property": "vacancy", "of": {"defect": "Li vacancy", "charge": 0}, "method": {"name": "r²SCAN supercell, relaxed in a fixed cell", "program": "dft", "known_error": "In 25 pure metals the vacancy's energy was 0.3 eV from the measured one on average and up to 1.1 eV off, and five vacancies other than O's in compounds with a gap were 0.2 to 1.1 eV too low; no alloy or metallic compound was checked, and of magnetic compounds only two oxides, whose O vacancies were 0.3 and 0.9 eV too high."}, "notes": ["It is in a supercell of 96 atoms that repeats every 10.1 Å.", "In the compound the chemical potential of Li is at most its element's, and wherever it is lower, the vacancy costs less by as much.", "Only the neutral defect was calculated, though in a crystal with a gap a charged one may cost less.", "The values leave out spin–orbit coupling.", "The remaining notes are on the crystal's structure and ground state.", "In a wide-gap oxide of Ti, V, Nb, Ta, Mo or W, the gap in r²SCAN is typically 0 to 15% below the measured edge of absorption, by our tests."], "caution": "The crystal's structure or ground state is in some doubt; see the notes after the results.", "structure": {"cell": {"a": 9.429, "b": 11.564, "c": 5.044, "beta": 90.94}, "sites": [["Li", "4e", 0, 0.1572, 0.25], ["Ta", "4e", 0, 0.6692, 0.25], ["Ta", "8f", 0.2406, 0.0868, 0.7463], ["O", "8f", 0.1167, 0.197, 0.6048], ["O", "8f", 0.1165, 0.3219, 0.0754], ["O", "8f", 0.1325, 0.4366, 0.5818], ["O", "8f", 0.1461, 0.0491, 0.064]], "relaxed_in": "r²SCAN", "starting_structure": "a calculated one from the Materials Project"}, "values": {"formation_energy_with_its_atom_put_in_its_element_eV": 5.9, "the_same_with_no_atom_moved_eV": 6.33, "element_as": "bcc Li (space group Im-3m)", "change_of_net_moment_muB": 1.0}, "ground_state": {"method": "r²SCAN", "program": "dft", "energy_above_hull_meV_per_atom": 0, "magnetic_order": "none"}, "notes_on_the_results": {"notes": ["Relaxing moves the nearest atoms: 6 O by 0.05 to 0.18 Å outwards. The only distance that shortens by 0.4 Å or more, to under 3.6 Å, is O–O, from 2.84 to 2.43 Å.", "The crystal's gap in r²SCAN is 3.93 eV, and the vacancy leaves 1.0 empty states in it, about 0.7 eV above the valence band.", "A learned potential (PET-OMat) gave DFT its first guess, and found no other low minimum by pushing the atoms around this vacancy.", "The remaining notes are on the crystal's structure and ground state.", "Learned potentials relaxed some other structures of this formula and put them higher, and DFT didn't calculate them, so one may still be lower."]}, "run_times": {"this_property": ["The learned potential PET-OMat, relaxations of a supercell with a vacancy (95 atoms, 1 defect position): 86 s on 16 vCPUs (AMD EPYC).", "r²SCAN relaxation in a fixed cell, 3 runs (6 k-points): from 2.9 min (96 atoms, 6 steps) to 8.7 min (95 atoms, spin-polarised, 10 steps) on 16 vCPUs (AMD EPYC), summing to 15 min.", "r²SCAN single point, 6 runs: from 12 s (24 atoms, 64 k-points) to 2.3 min (95 atoms, 16 k-points, spin-polarised) on 16 vCPUs (AMD EPYC), summing to 9.8 min.", "r²SCAN single point (24 atoms, 24 k-points): 6 s on 4 vCPUs (AMD EPYC).", "Together these used 7.1 vCPU-hours.", "Its runs, timed or not, include those on the perfect crystal, but not any shared ones behind its element's energy."]}}